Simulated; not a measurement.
{"formula": "CrTa2O5N", "space_group": "C2/m", "property": "magnetic ordering temperature, exchange couplings and magnons", "method": {"name": "r²SCAN+U (U = 1 eV on Cr) fit to collinear orders' energies, with a classical Monte Carlo", "program": "The DFT code and UppASD 6.0.2", "known_error": "On oxides and fluorides with a U it was mostly too low, and came within a quarter of the measured ordering temperature for 7 of 9 in our first test but only 1 of 11 in a second, where it gave 0.1 to 2 times the measured one, and it was far too high for a ferromagnetic iodide."}, "notes": ["These values belong to the calculated collinear order, which may well not be the real one, and another order would have others.", "The couplings are from the energies of collinear orders, with the relaxed crystal held. 14 runs were made, in cells of up to 36 atoms. The k-meshes have 24 to 48 points.", "The model leaves out anisotropy, which can hold a collinear order against a small gain.", "The Curie–Weiss temperature is much rougher than an ordering temperature, and can have the wrong sign where couplings compete.", "A coupling's neighbours are the number of such pairs that an atom of its first site has, on average.", "With the same couplings, quantum spins S would have mean-field and Curie–Weiss temperatures (S + 1)/S times as large as these classical ones.", "With a U the couplings and magnons may still be too strong. Classical spins order too low, which can hide that in the temperature.", "An element's sites are numbered as they come in the structure.", "The values leave out spin–orbit coupling.", "The remaining notes are on the crystal's structure and ground state.", "In our tests on oxides, the gap in r²SCAN with a U missed measured ones by 0.5 eV on average, and was about as often too wide as too narrow.", "r²SCAN+U can choose the wrong magnetic order, or give one to a crystal that really has none."], "caution": "Some of these results are doubtful; see the notes after them.", "values": {"neel_temperature_K": null, "mean_field_temperature_K": null, "curie_weiss_temperature_K": -22, "model_keeps_the_order": false, "magnon_bandwidth_meV": null, "mean_spins_with_what_they_induce_μB": {"Cr1": 3.0, "Cr2": 3.0}, "chief_couplings": [{"pair": "Cr1–Cr1", "distance_Å": 4.71, "neighbours": 4, "spins": "half opposed", "J_meV": 0.35}, {"pair": "Cr1–Cr1", "distance_Å": 6.64, "neighbours": 2, "spins": "opposed", "J_meV": -2.36}, {"pair": "Cr2–Cr2", "distance_Å": 4.71, "neighbours": 4, "spins": "half opposed", "J_meV": 0.14}, {"pair": "Cr2–Cr2", "distance_Å": 6.64, "neighbours": 2, "spins": "opposed", "J_meV": -1.29}, {"pair": "Cr1–Cr2", "distance_Å": 5.64, "neighbours": 2, "spins": "opposed", "J_meV": -0.54}, {"pair": "Cr1–Cr2", "distance_Å": 5.64, "neighbours": 4, "spins": "half opposed", "J_meV": -0.39}, {"pair": "Cr1–Cr2", "distance_Å": 5.67, "neighbours": 2, "spins": "parallel", "J_meV": -0.26}]}, "structure": {"cell": {"a": 6.678, "b": 6.645, "c": 9.126, "beta": 90.36}, "sites": [["Cr", "2a", 0, 0, 0], ["Cr", "2d", 0, 0.5, 0.5], ["Ta", "4i", 0.0087, 0, 0.3264], ["Ta", "4i", 0.486, 0, 0.1687], ["O", "4g", 0, 0.3062, 0], ["O", "4i", 0.1965, 0, 0.4982], ["O", "4i", 0.1958, 0, 0.8303], ["O", "8j", 0.0037, 0.3045, 0.3341], ["N", "4i", 0.1985, 0, 0.1682]], "relaxed_in": "r²SCAN+U (U = 1 eV on Cr)", "starting_structure": "a calculated one from the Alexandria database"}, "ground_state": {"method": "r²SCAN+U", "program": "dft", "energy_above_hull_meV_per_atom": 53, "magnetic_order": "antiferromagnetic"}, "notes_on_the_results": {"notes": ["They are fitted to E = −Σ J e·e over pairs of unit vectors, so a positive J favours parallel spins. There are 7 couplings, out to 6.6 Å, which take in those of longer bonds. The fit misses the energies by 0.02 meV per spin, where those energies span 5.0 meV per spin.", "All of one atom's couplings add up to: Cr1 +5.28, Cr2 +3.14 meV. In such a sum each counts as positive where it favours this order. In the model, parallel spins lie 5.0 meV per spin above this order, with the structure held.", "Cooled in UppASD, the model ends in a spiral or canted state, 0.63 meV per spin below this order. That gain is 23.0% of the cooled state's energy. In that state the Cr1–Cr2 pairs at 5.64 Å that are parallel in this order have a mean cosine of −0.17, and the Cr1–Cr2 pairs at 5.67 Å that are parallel in this order have a mean cosine of −1.00.", "In a classical Monte Carlo (UppASD) the cooled state orders at 13 K, against 22 K in mean field. Since that state isn't the collinear order that was calculated, neither of its temperatures is given as a value.", "The remaining notes are on the crystal's structure and ground state.", "Another structure of this formula, one from the Materials Project in space group Pmn2_1, lies 11 meV per atom below the crystal."]}, "run_times": {"this_property": ["r²SCAN+U single point, 12 runs (36 atoms, spin-polarised): from 11 s (30 k-points) to 33 s (24 k-points) on 16 vCPUs, summing to 3.9 min.", "r²SCAN+U single point, 2 runs (18 atoms, 48 k-points, spin-polarised): 15 to 26 s each on 4 vCPUs (Intel Xeon).", "UppASD, classical Heisenberg Monte Carlo temperature scan with the model's ground state (4 spins and 28 couplings per cell, supercells of some thousands of spins): 41 s on 16 vCPUs (AMD EPYC).", "Together these used 76 vCPU-minutes."]}}